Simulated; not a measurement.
{"formula": "Cs2SnI6", "space_group": "Fm-3m", "property": "effective masses", "method": {"name": "r²SCAN+rVV10 without spin–orbit coupling or phonons, as the bare bands' conductivity masses, averaged over each edge's carriers at 300 K", "program": "The DFT code and BoltzTraP2 26.3.1"}, "notes": ["The distance to the next band is the least at one k-point, among the states within 0.1 eV of the edge.", "Spin–orbit coupling on its heavy atoms can change the masses markedly.", "Spin–orbit coupling splits a degenerate valence top, and in our tests on nine cubic crystals made the holes' density-of-states mass 1.8 times lighter."], "caution": "Some of these results are doubtful; see the notes after them.", "values": {"electron_mass_mₑ": 0.23, "electron_density_of_states_mass_mₑ": 0.21, "effective_density_of_conduction_states_at_300_K_per_cm3": 2.4e+18, "conduction_bottom_at": "Γ", "distance_to_the_next_conduction_band_eV": 4.03, "hole_mass_mₑ": 1.2, "hole_density_of_states_mass_mₑ": 4.4, "effective_density_of_valence_states_at_300_K_per_cm3": 2.3e+20, "valence_top_at": "Γ", "distance_to_the_next_valence_band_eV": 0.0}, "structure": {"cell": {"a": 11.613}, "sites": [["Cs", "8c", 0.25, 0.25, 0.25], ["Sn", "4a", 0, 0, 0], ["I", "24e", 0.2474, 0, 0]], "relaxed_in": "r²SCAN+rVV10", "starting_structure": "a measured one from the Crystallography Open Database"}, "ground_state": {"method": "r²SCAN+rVV10", "program": "dft", "energy_above_hull_meV_per_atom": 0, "magnetic_order": "none"}, "notes_on_the_results": {"notes": ["Three bands meet at the valence top.", "The gap of these bands, 0.26 eV, is well under HSE06's with spin–orbit coupling, 0.63, so a light band's mass is probably too light.", "The remaining notes are on the crystal's structure and ground state.", "In r²SCAN+rVV10, a gap as narrow as this crystal's is often half the real one, or less."], "on_the_method": {"known_error": "These bands' gap is far from HSE06's, which our tests don't cover, and a light band's mass can then be off by a factor of two or more."}}, "run_times": {"this_property": ["r²SCAN+rVV10 single point with band energies, 2 runs (9 atoms, 4×4×4 k-mesh): 13 s (bands at 10 k-points) and 14 s (bands at 34 k-points) on 4 vCPUs (AMD EPYC).", "r²SCAN+rVV10 single point with band energies, 4 runs (9 atoms, 4×4×4 k-mesh): from 9 s (bands at 65 k-points) to 23 s (bands at 320 k-points) on 16 vCPUs (AMD EPYC), summing to 61 s.", "BoltzTraP2, band interpolation and Boltzmann transport (9 atoms, 7 bands, 259 irreducible k-points): 6 s on 4 vCPUs (Intel Xeon).", "Together these used 18 vCPU-minutes."]}}